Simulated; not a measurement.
{"formula": "C15H18N4O2", "space_group": "P-1", "property": "electric field gradients and quadrupole couplings", "method": {"name": "r²SCAN+rVV10", "program": "dft", "known_error": "In our tests on 74 crystals, 83 quadrupole couplings of various elements lay typically 10% from the measured ones, and within 25% four times in five, though small ones can be far off."}, "notes": ["The gradients are for atoms at rest. Vzz is the tensor's principal value of largest size. A coupling is the size of eQVzz/h, for the isotope's tabulated quadrupole moment Q (Stone, IAEA, INDC(NDS)-0833, 2021). A site's number counts its element's sites in the structure's order.", "Our tests had no ²H, and no ¹⁴N in a molecule. Where water or a CH₃, NH₃ or NH₄ group turns, a measured coupling is an average, and can be far smaller.", "The remaining notes are on the crystal's structure and ground state.", "In a crystal of molecules, the gap in r²SCAN+rVV10 was typically 35 to 45% narrower than by G₀W₀ in our tests."], "caution": "Some of these results are doubtful; see the notes after them.", "structure": {"cell": {"a": 8.602, "b": 9.515, "c": 10.231, "alpha": 105.4, "beta": 104.39, "gamma": 113.3}, "sites": [["C", "2i", 0.0067, 0.2563, 0.3647], ["C", "2i", 0.0015, 0.89, 0.6015], ["C", "2i", 0.006, 0.0511, 0.8442], ["C", "2i", 0.0517, 0.5277, 0.2935], ["C", "2i", 0.1012, 0.8838, 0.1194], ["C", "2i", 0.1099, 0.6259, 0.791], ["C", "2i", 0.1356, 0.7631, 0.7544], ["C", "2i", 0.164, 0.4125, 0.4487], ["C", "2i", 0.1898, 0.5509, 0.4158], ["C", "2i", 0.2085, 0.9941, 0.3569], ["C", "2i", 0.2575, 0.6434, 0.92], ["C", "2i", 0.3642, 0.7151, 0.5062], ["C", "2i", 0.3552, 0.4318, 0.836], ["C", "2i", 0.4033, 0.4225, 0.195], ["C", "2i", 0.4677, 0.3168, 0.1457], ["H", "2i", 0.0705, 0.6322, 0.2625], ["H", "2i", 0.0893, 0.1551, 0.5136], ["H", "2i", 0.0888, 0.8181, 0.0104], ["H", "2i", 0.1226, 0.0477, 0.9097], ["H", "2i", 0.1411, 0.9774, 0.6193], ["H", "2i", 0.1961, 0.5665, 0.9751], ["H", "2i", 0.2722, 0.4254, 0.5411], ["H", "2i", 0.2462, 0.3331, 0.8457], ["H", "2i", 0.2898, 0.0376, 0.4732], ["H", "2i", 0.2847, 0.3953, 0.2229], ["H", "2i", 0.3766, 0.7693, 0.6192], ["H", "2i", 0.3439, 0.7729, 1.0009], ["H", "2i", 0.3374, 0.9843, 0.7893], ["H", "2i", 0.3717, 0.8055, 0.4579], ["H", "2i", 0.4214, 0.1865, 0.1236], ["H", "2i", 0.4843, 0.6984, 0.5142], ["H", "2i", 0.5261, 0.7758, 0.2513], ["H", "2i", 0.5635, 0.1051, 0.7322], ["O", "2i", 0.2941, 0.9104, 0.8413], ["O", "2i", 0.4451, 0.1053, 0.7188], ["N", "2i", 0.0639, 0.0184, 0.3077], ["N", "2i", 0.2351, 0.9129, 0.2456], ["N", "2i", 0.3791, 0.5883, 0.8739], ["N", "2i", 0.4848, 0.4204, 0.7939]], "relaxed_in": "r²SCAN+rVV10", "starting_structure": "a measured one from the Crystallography Open Database"}, "values": {"sites": {"C1": {"Vzz_1e21_V_per_m2": -1.47, "asymmetry": 0.98}, "C2": {"Vzz_1e21_V_per_m2": 3.52, "asymmetry": 0.33}, "C3": {"Vzz_1e21_V_per_m2": -2.38, "asymmetry": 0.57}, "C4": {"Vzz_1e21_V_per_m2": 2.73, "asymmetry": 0.19}, "C5": {"Vzz_1e21_V_per_m2": -1.84, "asymmetry": 0.25}, "C6": {"Vzz_1e21_V_per_m2": 1.61, "asymmetry": 0.87}, "C7": {"Vzz_1e21_V_per_m2": -3.18, "asymmetry": 0.14}, "C8": {"Vzz_1e21_V_per_m2": 2.69, "asymmetry": 0.26}, "C9": {"Vzz_1e21_V_per_m2": 2.61, "asymmetry": 0.27}, "C10": {"Vzz_1e21_V_per_m2": -2.17, "asymmetry": 0.21}, "C11": {"Vzz_1e21_V_per_m2": 3.48, "asymmetry": 0.4}, "C12": {"Vzz_1e21_V_per_m2": 0.64, "asymmetry": 0.43}, "C13": {"Vzz_1e21_V_per_m2": -1.76, "asymmetry": 0.37}, "C14": {"Vzz_1e21_V_per_m2": -1.91, "asymmetry": 0.15}, "C15": {"Vzz_1e21_V_per_m2": -2.34, "asymmetry": 0.57}, "H1": {"Vzz_1e21_V_per_m2": 2.79, "asymmetry": 0.08, "isotope": "2H", "quadrupole_coupling_size_MHz": 0.193, "highest_NQR_line_MHz": 0.148}, "H2": {"Vzz_1e21_V_per_m2": 2.71, "asymmetry": 0.06, "isotope": "2H", "quadrupole_coupling_size_MHz": 0.187, "highest_NQR_line_MHz": 0.143}, "H3": {"Vzz_1e21_V_per_m2": 2.95, "asymmetry": 0.09, "isotope": "2H", "quadrupole_coupling_size_MHz": 0.204, "highest_NQR_line_MHz": 0.158}, "H4": {"Vzz_1e21_V_per_m2": 2.94, "asymmetry": 0.09, "isotope": "2H", "quadrupole_coupling_size_MHz": 0.203, "highest_NQR_line_MHz": 0.157}, "H5": {"Vzz_1e21_V_per_m2": 2.61, "asymmetry": 0.03, "isotope": "2H", "quadrupole_coupling_size_MHz": 0.18, "highest_NQR_line_MHz": 0.137}, "H6": {"Vzz_1e21_V_per_m2": 2.7, "asymmetry": 0.07, "isotope": "2H", "quadrupole_coupling_size_MHz": 0.186, "highest_NQR_line_MHz": 0.143}, "H7": {"Vzz_1e21_V_per_m2": 2.8, "asymmetry": 0.08, "isotope": "2H", "quadrupole_coupling_size_MHz": 0.193, "highest_NQR_line_MHz": 0.149}, "H8": {"Vzz_1e21_V_per_m2": 2.85, "asymmetry": 0.12, "isotope": "2H", "quadrupole_coupling_size_MHz": 0.197, "highest_NQR_line_MHz": 0.154}, "H9": {"Vzz_1e21_V_per_m2": 2.69, "asymmetry": 0.12, "isotope": "2H", "quadrupole_coupling_size_MHz": 0.186, "highest_NQR_line_MHz": 0.145}, "H10": {"Vzz_1e21_V_per_m2": 2.94, "asymmetry": 0.09, "isotope": "2H", "quadrupole_coupling_size_MHz": 0.203, "highest_NQR_line_MHz": 0.157}, "H11": {"Vzz_1e21_V_per_m2": 2.81, "asymmetry": 0.02, "isotope": "2H", "quadrupole_coupling_size_MHz": 0.194, "highest_NQR_line_MHz": 0.147}, "H12": {"Vzz_1e21_V_per_m2": 2.69, "asymmetry": 0.08, "isotope": "2H", "quadrupole_coupling_size_MHz": 0.186, "highest_NQR_line_MHz": 0.143}, "H13": {"Vzz_1e21_V_per_m2": 2.52, "asymmetry": 0.14, "isotope": "2H", "quadrupole_coupling_size_MHz": 0.174, "highest_NQR_line_MHz": 0.137}, "H14": {"Vzz_1e21_V_per_m2": 2.83, "asymmetry": 0.04, "isotope": "2H", "quadrupole_coupling_size_MHz": 0.195, "highest_NQR_line_MHz": 0.148}, "H15": {"Vzz_1e21_V_per_m2": 2.92, "asymmetry": 0.09, "isotope": "2H", "quadrupole_coupling_size_MHz": 0.202, "highest_NQR_line_MHz": 0.156}, "H16": {"Vzz_1e21_V_per_m2": 2.8, "asymmetry": 0.04, "isotope": "2H", "quadrupole_coupling_size_MHz": 0.193, "highest_NQR_line_MHz": 0.147}, "H17": {"Vzz_1e21_V_per_m2": 2.8, "asymmetry": 0.15, "isotope": "2H", "quadrupole_coupling_size_MHz": 0.193, "highest_NQR_line_MHz": 0.152}, "H18": {"Vzz_1e21_V_per_m2": 2.86, "asymmetry": 0.11, "isotope": "2H", "quadrupole_coupling_size_MHz": 0.198, "highest_NQR_line_MHz": 0.154}, "O1": {"Vzz_1e21_V_per_m2": 15.3, "asymmetry": 0.69, "isotope": "17O", "quadrupole_coupling_size_MHz": 9.5, "highest_NQR_line_MHz": 2.65}, "O2": {"Vzz_1e21_V_per_m2": -11.7, "asymmetry": 0.81, "isotope": "17O", "quadrupole_coupling_size_MHz": 7.23, "highest_NQR_line_MHz": 1.97}, "N1": {"Vzz_1e21_V_per_m2": -4.79, "asymmetry": 0.22, "Vzz_axis": "at 89° to its shortest bond (to C)", "isotope": "14N", "quadrupole_coupling_size_MHz": 2.37, "highest_NQR_line_MHz": 1.91}, "N2": {"Vzz_1e21_V_per_m2": -6.89, "asymmetry": 0.19, "Vzz_axis": "at 51° to its shortest bond (to C)", "isotope": "14N", "quadrupole_coupling_size_MHz": 3.41, "highest_NQR_line_MHz": 2.71}, "N3": {"Vzz_1e21_V_per_m2": -4.75, "asymmetry": 0.19, "Vzz_axis": "at 90° to its shortest bond (to C)", "isotope": "14N", "quadrupole_coupling_size_MHz": 2.35, "highest_NQR_line_MHz": 1.87}, "N4": {"Vzz_1e21_V_per_m2": -6.96, "asymmetry": 0.16, "Vzz_axis": "at 51° to its shortest bond (to C)", "isotope": "14N", "quadrupole_coupling_size_MHz": 3.44, "highest_NQR_line_MHz": 2.72}}}, "ground_state": {"method": "r²SCAN+rVV10", "program": "dft", "energy_above_hull_meV_per_atom": 174, "magnetic_order": "none"}, "notes_on_the_results": {"notes": ["By Löwdin's projections, N1's p orbital along the axis of Vzz holds 1.46 electrons, and the two across it 1.19 each on average; N2's p orbital along the axis of Vzz holds 1.53 electrons, and the two across it 1.20 each on average; N4's p orbital along the axis of Vzz holds 1.53 electrons, and the two across it 1.20 each on average. These counts move charge from anions to cations, so they compare only between sites with like neighbours, and to about 0.03 electron. In our tests such counts followed large changes of a gradient, but not always those of about 10%.", "Where the asymmetry is near 1, Vzz's sign and axis say little.", "The remaining notes are on the crystal's structure and ground state.", "Its volume ends 7% smaller than in the measured structure from which it began. The calculation leaves out thermal and zero-point expansion."]}, "run_times": {"this_property": ["r²SCAN+rVV10 single point with electric field gradients (78 atoms, 64 k-points): 36 s on 16 vCPUs (Intel Xeon).", "r²SCAN+rVV10 single point (78 atoms, 64 k-points): 42 s on 16 vCPUs (AMD EPYC).", "Together these used 21 vCPU-minutes."]}}